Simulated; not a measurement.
{"formula": "LaZnGe2", "space_group": "P2_1/m", "property": "relaxed structure and formation energy", "method": {"name": "r²SCAN", "program": "dft", "known_error": "On alloys and other crystals with few anions or none in our tests, it missed measured formation enthalpies by 0.05 eV per atom and volumes by 1.5% on average. Its competing phases and elements may have used any of our builds. Put on one zero, their energies agreed within 0.13 meV per atom in nine of ten, but about one magnetic run in fifty ended in another state."}, "notes": ["A learned potential took the relaxation's first steps, and DFT finished it. No distortion of lower symmetry was looked for, except any that an order of spins or orbitals brings, so the crystal may be unstable against one.", "The hull is built from a list of measured and predicted phases of these elements, in the same method. Most of those were relaxed by a learned potential and then loosely by DFT, which in a few left the potential's cell as it was.", "The states at the Fermi level are averaged over about 0.1 eV.", "A label such as Ge1 counts that element's sites, in the structure's order.", "The formation energy is relative to double hcp La, hcp Zn and diamond Ge."], "structure": {"cell": {"a": 4.46, "b": 4.564, "c": 8.741, "beta": 104.67}, "sites": [["La", "2e", 0.1044, 0.25, 0.209], ["Zn", "2e", 0.321, 0.25, 0.6469], ["Ge", "2e", 0.4819, 0.25, 0.9357], ["Ge", "2e", 0.7484, 0.25, 0.4983]], "relaxed_in": "r²SCAN", "before_relaxation": {"source": "a calculated one from the Alexandria database", "space_group": "P2_1/m", "cell": {"a": 4.451, "b": 4.666, "c": 8.824, "beta": 104.51}, "sites": [["La", "2e", 0.1063, 0.25, 0.2092], ["Zn", "2e", 0.3211, 0.25, 0.6496], ["Ge", "2e", 0.4801, 0.25, 0.9392], ["Ge", "2e", 0.7465, 0.25, 0.4968]]}}, "values": {"formation_energy_eV_per_atom": -0.604, "energy_above_hull_meV_per_atom": 26, "cohesive_energy_eV_per_atom": 3.89, "band_gap_eV": 0.0, "states_at_fermi_level_per_eV_per_atom": 0.3, "unenhanced_sommerfeld_coefficient_mJ_per_K2_per_mol_of_atoms": 0.7, "density_g_per_cm3": 6.74, "volume_Å3_per_atom": 21.52, "magnetic_order": "none", "dimensions_of_bonding": 3, "is_polar": false, "nearest_neighbours_Å": {"Zn–Ge": 2.44, "La–Ge": 3.17}, "neighbours": {"La": "10 Ge at 3.17 to 3.46 Å and 4 Zn (2 at 3.41 and 2 at 3.42 Å)", "Zn": "5 Ge (1 at 2.44, 2 at 2.56 and 2 at 2.59 Å) and 4 La (2 at 3.41 and 2 at 3.42 Å)", "Ge1": "1 Zn at 2.44 Å, 2 Ge at 2.53 Å and 6 La at 3.17 to 3.46 Å", "Ge2": "4 Zn (2 at 2.56 and 2 at 2.59 Å), 4 Ge (2 at 3.19 and 2 at 3.20 Å) and 4 La (2 at 3.31 and 2 at 3.37 Å)"}, "lowest_mixture_of_other_formulas": [{"formula": "La2Zn3Ge6", "space_group": "Cmcm", "share_of_atoms": 0.55, "formation_energy_eV_per_atom": -0.484, "structure_is_from": "the Materials Project"}, {"formula": "La3Zn2Ge4", "space_group": "C2/m", "share_of_atoms": 0.45, "formation_energy_eV_per_atom": -0.809, "structure_is_from": "Alexandria"}], "energy_above_that_mixture_meV_per_atom": 26}, "notes_on_the_results": {"notes": ["Another structure of this formula, one from Alexandria in space group Cmcm, is level with the crystal, and has nearly the same volume.", "No lower state came from starting with parallel spins."]}, "run_times": {"relaxation_and_ground_state": ["The learned potential PET-MAD, first guess at the structure, which DFT may not use (8 atoms): 11 s on 4 vCPUs (Intel Xeon).", "r²SCAN single point, 4 runs (8 atoms): from 11 s (196 k-points, light settings) to 24 s (196 k-points, spin-polarised, light settings) on 4 vCPUs (AMD EPYC), summing to 74 s.", "r²SCAN relaxation, 2 runs (8 atoms, 8 steps): 17 s (216 k-points) and 28 s (528 k-points) on 16 vCPUs (AMD EPYC).", "r²SCAN single point with band energies (8 atoms, 270 k-points, bands at 360 k-points): 13 s on 16 vCPUs (AMD EPYC).", "Together these used 21 vCPU-minutes."]}}